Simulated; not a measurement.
{"material": "amorphous SiO₂/largely crystalline HfO₂ with an oxide layer of 75% Ti and 25% Yb", "family": "dipole layers between amorphous silica and largely crystalline hafnia", "design": {"dopant": "Ti", "codopant": "Yb", "share": 25}, "added_cations_1e14_per_cm2": {"Ti": 5.44, "Yb": 1.81}, "method": "Learned potentials made this structure. NEP89 quenched the two films, and PET-MAD relaxed them, and then, with every mass set to 25 u, melted the middle of the stack at 5000 K, held it at 3200 K for 4.5 ps, cooled it to 1400 K in 9 ps and then to 100 K, and relaxed it. r²SCAN in VASP at 420 eV (PAW, Γ point, dipole correction) then relaxed it for up to 12 steps, towards 0.12 eV/Å. Atoms tagged 0 stayed where the potentials put them, and those tagged 2 moved as one body. A threshold shift is the vacuum step of a blank, which is the same stack with a layer of HfO₂, less this stack's. The learned potential is poor for open 4f shells, so it melted Lu in place of Yb, and only the DFT relaxation tells the two apart. There Yb is trivalent, with its 4f electrons held in the core, so their levels are left out of the gap. Our DFT code has no PAW file of Eu, Gd or Yb with 4f in the core, so VASP calculated these cells. The undoped ones are our DFT code's.", "check_against_measurements": "This method missed its check: for six elements, differences between mean shifts were 0.32 V off, where 0.25 was allowed and predicting no change gives 0.44. That supports a large change's direction, and not its size. The other quantities are unchecked. Measured with Ti alone, in other stacks: about +0.25 V for 1 nm of its oxide (Maeng et al., Applied Physics Letters 96, 082905, 2010). No measured shift was compared for Yb.", "limits": "There is no silicon channel, gate metal or fixed charge, and the layer was put at the interface by hand. The potentials have no explicit long-range electrostatics. PET-MAD's energies favour large dipoles more than r²SCAN's do, so it probably exaggerates differences between layers. The slab's free faces can set its gap. The melt's height is fixed by an assumed volume for each oxide, which the added thickness mostly repeats.", "note": "This is one small glass. Its step scatters from glass to glass by 0.6 to 1.2 V, depending on the layer, so only the mean of many is a prediction. A state's shares are of its weight inside VASP's PAW spheres, and another division would give other shares.", "zero_of_the_shifts": "The blank only adds HfO₂ to HfO₂, which should shift nothing, yet its vacuum step lies 0.26 ± 0.05 V from that of the stack with no layer, for an unknown cause. So the zero of these shifts is unsure by about that much, and those from the blank were mostly more negative than the measured ones. This layer's mean shift is negative from the blank and positive from the stack with no layer, so the calculation doesn't show which way it moves a threshold.", "threshold_shift_of_all_cells_V": {"mean": -0.087, "standard_error": 0.07, "cells": 126, "mean_from_the_stack_with_no_layer": 0.182}, "r2SCAN": {"vacuum_step_hafnia_less_silica_eV": -2.924, "slab_gap_eV": 2.602, "highest_filled_state_shares": {"O": 0.95, "Si": 0.01, "Hf": 0.0, "Ti": 0.0, "Yb": 0.04}, "lowest_empty_state_shares": {"O": 0.07, "Si": 0.0, "Hf": 0.06, "Ti": 0.87, "Yb": 0.0}, "threshold_shift_V": 1.555, "largest_force_left_eV_per_angstrom": 0.544, "dopants": {"Ti": {"effective_coordination_number": 4.65, "oxygen_bond_angstrom": 1.892, "share_of_its_oxygens_on_Si": 0.26, "share_of_its_oxygens_on_Hf": 0.74}, "Yb": {"effective_coordination_number": 4.22, "oxygen_bond_angstrom": 2.104, "share_of_its_oxygens_on_Si": 0.89, "share_of_its_oxygens_on_Hf": 0.11}}, "Si_O_Si_bridges": 40, "oxygens_on_one_Si": 15, "O_O_bonds": 0}, "structure_from_the_learned_potentials": {"cell_angstrom": [10.5, 10.5, 29.0], "elements": "O O Si O O O O Si Si O O Si O O O Si O O Si Si Si O O Si O O O Si O O Si Si O O O O O Si Si O O O Si Si O O Si O O Si O O O O O O O O O Si O Si Si O O O O Si Si O O Si Hf O O O Hf Hf O O O Hf O Hf O Hf Hf O O Hf Hf O O O O Hf O O O O Hf Hf O Hf Hf O O O O O O O O O Hf Hf Hf Hf O O O O O Hf O O Hf O O O O Hf O O O Hf Hf O O O Hf O O O O O O Ti O Yb Ti Yb O O O O Ti O O O Ti Ti O O Ti O O", "tags": "10001011101011000110110111110011001110110101000100010101111001010000100011221212111121222222212221121212211211221112122212211111111212221122122111111111111111111111111", "positions_angstrom": [[9.766, 2.812, 10.661], [0.514, 7.755, 8.096], [7.578, 5.099, 6.134], [5.448, 2.96, 7.488], [10.17, 0.239, 11.187], [6.96, 9.418, 5.917], [10.285, 8.069, 11.137], [9.379, 2.302, 14.764], [2.581, 0.59, 9.48], [1.35, 4.02, 5.55], [2.761, 1.393, 13.345], [0.034, 3.964, 6.534], [1.27, 1.525, 9.506], [4.207, 9.675, 12.955], [3.249, 5.728, 5.78], [6.077, 6.374, 8.388], [7.47, 6.648, 5.56], [9.614, 6.155, 9.554], [10.238, 1.444, 10.031], [3.808, 7.034, 6.544], [5.306, 4.847, 10.852], [6.54, 4.131, 11.582], [5.039, 7.69, 5.715], [8.062, 10.204, 13.961], [10.496, 5.559, 12.057], [8.145, 9.397, 10.103], [7.372, 1.367, 10.69], [7.747, 7.521, 12.976], [6.71, 7.757, 7.821], [0.316, 5.029, 7.726], [6.975, 0.069, 9.864], [2.837, 10.46, 12.588], [4.504, 6.445, 7.918], [2.979, 3.756, 7.621], [9.904, 6.007, 16.259], [2.843, 0.152, 11.009], [0.543, 0.29, 18.08], [4.164, 3.02, 8.445], [9.675, 6.507, 11.11], [8.633, 9.093, 12.762], [4.05, 3.232, 5.297], [1.769, 6.074, 9.761], [5.555, 2.891, 5.882], [9.36, 9.364, 11.153], [9.461, 0.794, 8.728], [3.743, 1.508, 8.854], [9.966, 0.881, 7.199], [5.768, 9.865, 10.805], [0.534, 10.145, 6.886], [2.902, 4.169, 6.03], [2.411, 9.718, 8.625], [5.971, 6.081, 9.955], [6.595, 4.036, 5.37], [8.153, 6.689, 11.698], [0.008, 2.388, 6.922], [6.597, 0.042, 13.364], [6.244, 8.066, 12.851], [4.175, 5.374, 11.867], [0.472, 2.262, 14.888], [0.559, 6.25, 8.737], [9.084, 4.483, 5.968], [5.697, 9.551, 12.394], [1.488, 8.949, 7.54], [4.542, 3.826, 9.789], [8.576, 0.774, 6.388], [6.12, 1.372, 5.707], [6.996, 5.216, 7.67], [7.029, 0.372, 6.643], [1.802, 8.34, 14.3], [2.605, 8.134, 6.654], [6.599, 0.377, 8.267], [6.583, 7.89, 6.197], [1.779, 2.037, 18.29], [0.954, 7.615, 18.191], [6.505, 5.626, 23.695], [1.586, 0.378, 21.889], [4.504, 3.767, 19.654], [2.697, 9.124, 22.17], [8.394, 4.066, 18.01], [9.363, 3.876, 21.69], [8.796, 3.666, 14.052], [1.852, 5.656, 18.214], [0.265, 2.11, 19.77], [9.762, 3.905, 19.552], [4.063, 2.128, 23.659], [9.721, 7.468, 19.526], [0.111, 0.374, 23.276], [4.116, 0.378, 21.695], [9.312, 2.127, 23.65], [2.7, 2.127, 22.179], [7.947, 5.625, 22.167], [9.31, 5.63, 23.646], [6.507, 9.12, 23.695], [5.827, 3.943, 18.019], [1.254, 2.126, 23.703], [5.362, 0.372, 23.28], [4.114, 3.874, 21.695], [0.294, 9.228, 19.982], [0.276, 5.695, 19.667], [6.833, 3.873, 21.888], [4.396, 8.006, 16.304], [5.36, 7.372, 23.273], [2.74, 2.109, 16.342], [5.361, 3.874, 23.28], [7.949, 2.124, 22.172], [8.236, 5.796, 19.87], [6.174, 7.207, 18.298], [1.584, 3.876, 21.889], [3.025, 5.629, 19.954], [5.547, 1.896, 19.383], [9.361, 7.374, 21.683], [6.833, 0.374, 21.885], [0.758, 3.851, 18.046], [8.261, 9.078, 20.007], [7.202, 2.252, 17.951], [0.108, 3.875, 23.278], [7.095, 9.081, 18.12], [2.697, 5.627, 22.173], [1.253, 5.628, 23.697], [9.365, 0.379, 21.688], [8.789, 7.974, 17.677], [4.111, 7.373, 21.689], [6.506, 2.122, 23.699], [4.321, 0.316, 19.65], [8.247, 2.229, 19.929], [2.993, 2.119, 20.021], [9.538, 0.432, 19.569], [3.0, 0.187, 18.19], [8.045, 0.403, 18.113], [2.963, 9.031, 20.071], [3.3, 3.805, 18.069], [0.108, 7.375, 23.27], [5.543, 9.244, 19.557], [1.58, 7.376, 21.878], [4.063, 9.123, 23.645], [7.947, 9.124, 22.165], [8.554, 4.683, 15.896], [8.855, 1.108, 13.783], [6.831, 7.374, 21.878], [1.255, 9.122, 23.695], [4.58, 7.299, 19.66], [9.312, 9.126, 23.64], [4.062, 5.628, 23.65], [8.316, 9.422, 15.321], [0.338, 8.259, 15.024], [4.146, 3.776, 15.012], [2.834, 8.812, 15.464], [9.326, 7.716, 15.767], [7.049, 5.643, 16.551], [2.088, 5.614, 11.763], [2.253, 2.653, 14.51], [8.086, 2.9, 11.874], [2.122, 4.223, 13.627], [3.502, 7.324, 17.982], [8.624, 2.472, 16.208], [5.763, 1.854, 16.588], [4.404, 3.022, 16.588], [5.576, 5.496, 19.926], [1.67, 9.488, 13.156], [5.776, 9.328, 16.683], [3.224, 5.526, 14.691], [6.915, 5.493, 18.442], [8.264, 6.899, 14.372], [2.334, 5.644, 16.206], [1.63, 9.283, 18.679], [4.697, 6.533, 15.091], [2.289, 6.931, 13.621]]}, "structure_after_r2SCAN": {"cell_angstrom": [10.5, 10.5, 29.0], "elements": "O O Si O O O O Si Si O O Si O O O Si O O Si Si Si O O Si O O O Si O O Si Si O O O O O Si Si O O O Si Si O O Si O O Si O O O O O O O O O Si O Si Si O O O O Si Si O O Si Hf O O O Hf Hf O O O Hf O Hf O Hf Hf O O Hf Hf O O O O Hf O O O O Hf Hf O Hf Hf O O O O O O O O O Hf Hf Hf Hf O O O O O Hf O O Hf O O O O Hf O O O Hf Hf O O O Hf O O O O O O Ti O Yb Ti Yb O O O O Ti O O O Ti Ti O O Ti O O", "tags": "10001011101011000110110111110011001110110101000100010101111001010000100011221212111121222222212221121212211211221112122212211111111212221122122111111111111111111111111", "positions_angstrom": [[9.808, 2.895, 10.553], [0.514, 7.755, 8.096], [7.578, 5.099, 6.134], [5.448, 2.96, 7.488], [10.106, 0.325, 11.206], [6.96, 9.418, 5.917], [10.24, 8.136, 11.11], [9.306, 2.397, 14.608], [2.586, 0.589, 9.446], [1.35, 4.02, 5.55], [2.737, 1.442, 13.217], [0.034, 3.964, 6.534], [1.28, 1.524, 9.517], [4.174, 9.717, 12.956], [3.249, 5.728, 5.78], [6.077, 6.374, 8.388], [7.47, 6.648, 5.56], [9.624, 6.156, 9.547], [10.242, 1.479, 10.001], [3.808, 7.034, 6.544], [5.232, 4.894, 10.867], [6.438, 4.176, 11.621], [5.039, 7.69, 5.715], [7.99, 10.216, 13.946], [10.448, 5.656, 12.063], [8.087, 9.442, 10.142], [7.376, 1.432, 10.642], [7.671, 7.548, 12.849], [6.71, 7.757, 7.821], [0.316, 5.029, 7.726], [6.944, 0.123, 9.846], [2.823, 10.497, 12.503], [4.504, 6.445, 7.918], [2.979, 3.756, 7.621], [9.982, 6.018, 15.959], [2.915, 0.151, 10.943], [0.615, 0.616, 17.733], [4.164, 3.02, 8.445], [9.638, 6.583, 11.077], [8.584, 9.111, 12.767], [4.05, 3.232, 5.297], [1.813, 6.077, 9.693], [5.555, 2.891, 5.882], [9.322, 9.437, 11.161], [9.461, 0.794, 8.728], [3.743, 1.508, 8.854], [9.966, 0.881, 7.199], [5.698, 9.992, 10.762], [0.534, 10.145, 6.886], [2.902, 4.169, 6.03], [2.411, 9.718, 8.625], [5.921, 6.1, 9.966], [6.595, 4.036, 5.37], [8.096, 6.726, 11.579], [0.008, 2.388, 6.922], [6.556, 0.088, 13.327], [6.203, 8.136, 12.682], [4.146, 5.43, 11.982], [0.394, 2.368, 14.772], [0.559, 6.25, 8.737], [9.084, 4.483, 5.968], [5.644, 9.633, 12.33], [1.488, 8.949, 7.54], [4.463, 3.865, 9.816], [8.576, 0.774, 6.388], [6.12, 1.372, 5.707], [6.996, 5.216, 7.67], [7.029, 0.372, 6.643], [1.749, 8.363, 14.052], [2.605, 8.134, 6.654], [6.599, 0.377, 8.267], [6.583, 7.89, 6.197], [1.857, 2.368, 18.002], [1.248, 7.939, 17.849], [6.68, 5.936, 23.32], [1.761, 0.688, 21.514], [4.586, 4.141, 19.304], [2.872, 9.435, 21.796], [8.476, 4.36, 17.716], [9.538, 4.186, 21.316], [8.758, 3.707, 13.786], [2.102, 5.932, 17.824], [0.357, 2.432, 19.416], [9.92, 4.267, 19.183], [4.237, 2.438, 23.285], [9.942, 7.796, 19.206], [0.285, 0.684, 22.902], [4.291, 0.688, 21.32], [9.486, 2.437, 23.276], [2.875, 2.438, 21.805], [8.122, 5.935, 21.793], [9.484, 5.94, 23.272], [6.681, 9.431, 23.321], [5.922, 4.239, 17.642], [1.428, 2.436, 23.328], [5.536, 0.682, 22.905], [4.288, 4.185, 21.321], [0.473, 9.553, 19.653], [0.458, 6.029, 19.246], [7.007, 4.183, 21.514], [4.334, 7.976, 15.842], [5.535, 7.683, 22.899], [2.79, 2.411, 16.055], [5.536, 4.184, 22.906], [8.123, 2.435, 21.798], [8.468, 5.998, 19.622], [6.67, 7.593, 18.372], [1.758, 4.186, 21.515], [3.15, 5.84, 19.629], [5.67, 2.29, 19.208], [9.535, 7.684, 21.309], [7.008, 0.684, 21.511], [0.899, 4.173, 17.696], [8.465, 9.409, 19.633], [7.257, 2.544, 17.784], [0.283, 4.186, 22.904], [7.264, 9.355, 17.526], [2.872, 5.937, 21.799], [1.427, 5.938, 23.322], [9.539, 0.689, 21.314], [9.048, 8.198, 17.403], [4.286, 7.683, 21.315], [6.68, 2.432, 23.325], [4.469, 0.676, 19.281], [8.373, 2.499, 19.603], [3.102, 2.458, 19.687], [9.628, 0.712, 19.205], [3.088, 0.568, 17.872], [8.11, 0.69, 17.78], [3.189, 9.346, 19.691], [3.393, 4.075, 17.719], [0.283, 7.685, 22.896], [5.718, 9.693, 19.028], [1.754, 7.686, 21.504], [4.238, 9.433, 23.271], [8.122, 9.434, 21.791], [8.471, 4.905, 15.56], [8.854, 1.06, 13.829], [7.006, 7.685, 21.503], [1.429, 9.432, 23.321], [4.878, 7.727, 19.333], [9.487, 9.436, 23.266], [4.236, 5.938, 23.276], [8.173, 9.431, 15.343], [0.243, 8.269, 14.671], [4.518, 3.949, 14.672], [2.698, 8.867, 15.279], [9.338, 7.71, 15.563], [7.18, 6.103, 16.378], [2.003, 5.568, 11.66], [2.143, 2.721, 14.324], [8.092, 3.047, 11.692], [2.158, 4.285, 13.485], [3.884, 7.367, 17.692], [8.522, 2.741, 15.997], [5.76, 1.937, 16.501], [4.529, 3.24, 16.287], [5.707, 5.805, 19.609], [1.595, 9.569, 12.978], [5.698, 9.237, 16.315], [3.614, 5.591, 14.175], [7.086, 5.779, 18.231], [8.187, 6.861, 14.212], [2.807, 5.97, 15.83], [1.774, 9.652, 18.326], [4.979, 6.722, 14.501], [2.329, 7.02, 13.338]]}, "run_times": ["melt and quench of 2 cells with the learned potential PET-MAD, 64 runs (167 atoms): 2,597 to 5,814 s each on 4 vCPUs (AMD EPYC, Intel Xeon).", "r²SCAN relaxation in VASP, 128 runs (167 atoms): 1,083 to 16,173 s each on 16 vCPUs (AMD EPYC, Intel Xeon).", "HSE06 single point in VASP, 4 runs (167 atoms): 1,856 to 2,210 s each on 16 vCPUs (AMD EPYC, Intel Xeon)."]}